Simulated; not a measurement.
{"formula": "Ga2HfBr4Cl2", "space_group": "C2/m", "property": "orbital make-up of the electronic states", "method": {"name": "r²SCAN+rVV10, with Löwdin's projections of the states", "program": "our DFT code", "known_error": "In our tests on 61 crystals, our DFT code and VASP agreed within 0.05 eV on a centre and 1 point on a share nine times in ten, but another choice of orbitals often changes a share by 10 to 60% of itself, and typically moves a centre by 0.1 eV, or by 0.3 for an early metal's d and 0.7 for a metal's p."}, "notes": ["Our DFT code projects the states on free atoms' orbitals, made orthogonal by Löwdin's method, and our own script averages over energy, so counts and shares are approximate.", "A shell's centre is the mean energy of the middle 80% of its filled states, over all its element's atoms, and its marks are the means around their 10% and 90% points. Its count includes its share of the bonds, so a formally empty shell has one too.", "Energies are from the valence-band top, and states are counted down to −17 eV. A shell may have gaps between its marks, so its centre is a mean and needn't be a level. Weight in a distant band can pull a mark far out, and the centre too.", "The shares of the highest filled and the lowest empty state are means over any states that are degenerate with them. Those within 0.3 eV can differ, since a flatter band nearby can outweigh that state.", "The rest of the states lies in shells that aren't named, such as most elements' outer s, or in no orbital, as between the atoms. Most metals' empty p shells aren't projected on, so their neighbours' counts and shares take in part of that weight.", "These states are calculated without spin–orbit coupling, which would split Br 4p and Hf 5d.", "The remaining notes are on the crystal's structure and ground state.", "The gap of a halide in r²SCAN+rVV10 is typically 25 to 35% too narrow, by our tests."], "caution": "The crystal's structure or ground state is in some doubt; see the notes after the results.", "structure": {"cell": {"a": 12.014, "b": 7.335, "c": 6.207, "beta": 101.67}, "sites": [["Ga", "4i", 0.2886, 0, 0.7747], ["Hf", "2a", 0, 0, 0], ["Br", "8j", 0.0997, 0.2492, 0.8037], ["Cl", "4i", 0.1615, 0, 0.3054]], "relaxed_in": "r²SCAN+rVV10", "starting_structure": "a calculated one from the Alexandria database"}, "values": {"filled_shells": {"Ga 4s": {"electrons_per_atom": 2.0, "centre_eV": -2.65, "lower_mark_eV": -4.8, "upper_mark_eV": -0.3}, "Ga 4p": {"electrons_per_atom": 0.8, "centre_eV": null, "lower_mark_eV": null, "upper_mark_eV": -0.7}, "Hf 5d": {"electrons_per_atom": 2.5, "centre_eV": null, "lower_mark_eV": null, "upper_mark_eV": -1.6}, "Br 4p": {"electrons_per_atom": 5.3, "centre_eV": -1.99, "lower_mark_eV": -3.8, "upper_mark_eV": -0.7}, "Cl 3p": {"electrons_per_atom": 5.4, "centre_eV": -2.38, "lower_mark_eV": -4.1, "upper_mark_eV": -1.0}}, "shares_within_0.3_eV_of_the_valence_band_top_percent": {"Br 4p": 51, "Ga 4s": 35, "Cl 3p": 7, "Ga 4p": 6, "Hf 5d": 1, "the rest": 1}, "shares_within_0.3_eV_of_the_conduction_band_bottom_percent": {"Hf 5d": 73, "Ga 4p": 13, "Br 4p": 9, "Cl 3p": 1, "the rest": 4}, "shares_of_the_highest_filled_state_percent": {"Br 4p": 47, "Ga 4s": 36, "Cl 3p": 12, "Ga 4p": 5, "the rest": 1}, "shares_of_the_lowest_empty_state_percent": {"Hf 5d": 73, "Ga 4p": 18, "Br 4p": 5, "Cl 3p": 1, "the rest": 4}}, "ground_state": {"method": "r²SCAN+rVV10", "program": "our DFT code", "energy_above_hull_meV_per_atom": 61, "magnetic_order": "none"}, "notes_on_the_results": {"notes": ["Part of Ga 4p lies far down, among the s bands, which pull its lower mark down to −14.4 eV, and can pull its centre too, which comes out at −4.31 eV, so neither is given as a value.", "Part of Hf 5d lies far down, among the s bands, which pull its lower mark down to −13.0 eV, and can pull its centre too, which comes out at −3.89 eV, so neither is given as a value.", "The remaining notes are on the crystal's structure and ground state.", "The crystal's relaxation moved far from the starting structure."]}, "run_times": {"this_property": ["Our DFT code, r²SCAN+rVV10 single point with density of states (9 atoms, 4×4×4 k-mesh, 9×9×9 k-mesh for the density of states): 35 s on 16 vCPUs (Intel Xeon)."]}}